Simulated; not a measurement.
{"formula": "K2CuBr3", "space_group": "Pnma", "property": "phonon spectrum", "method": {"name": "harmonic phonons by finite displacements in r²SCAN+rVV10", "program": "The DFT code for the forces and phonopy 4.13 for the interpolation, with our own scripts for the force constants and sums", "known_error": "In our tests of r²SCAN on insulators without moments, the highest optical frequency at Γ, without any longitudinal shift, was typically 1.3% from the measured one (91 crystals) and the entropy at 298 K 1.2% (62), with nine in ten within about 6 and 4%, but one soft polar mode was 30% too low."}, "notes": ["The force constants are from frozen waves at 8 distinct wavevectors, on a superlattice that is at least 8 Å across.", "The LO–TO splitting is from Born charges and ε∞ found by perturbation theory with r²SCAN.", "The optical frequencies at Γ are without the shift of the longitudinal modes.", "On a superlattice under 10 Å across the displacements may be off by 5% or more, since it has few of the long waves on which they rest.", "The sums over the modes are given whether or not the crystal survives to each temperature, and leave out anharmonicity and thermal expansion.", "An instability between the calculated wavevectors could be missed, as could a weak one to a uniform strain.", "The Debye temperature is that of a Debye spectrum with the same mean frequency, and can lie far from the usual one, which rests on the sound waves.", "The dispersion's lines are in the reciprocal axes of the conventional cell, and run from Γ up to the wave that doubles the primitive cell. A point with * is interpolated, which is least sure for the lowest branches, and can make a real mode imaginary. At ζ = 0 the longitudinal modes have their shift for that direction. On a superlattice under 10 Å across, a low mode with * can be off by half or more, as one was in our test of HfVGe.", "Wavevectors q are in the reciprocal axes of the conventional cell.", "The remaining notes are on the crystal's structure and ground state.", "r²SCAN binds monovalent Cu in halides too weakly against divalent Cu and the metal, by 0.3 to 0.5 eV for each Cu atom in our tests against measurement. So it makes the real CuCl, CuBr and CuI unstable, and halides with less Cu too stable.", "r²SCAN+rVV10 puts Cu's and Ag's filled d levels too high, so such a compound's gap is typically 1 to 2 eV too narrow, and can close."], "structure": {"cell": {"a": 12.457, "b": 4.255, "c": 13.088}, "sites": [["K", "4c", 0.0142, 0.25, 0.1773], ["K", "4c", 0.1772, 0.25, 0.5163], ["Cu", "4c", 0.2554, 0.25, 0.8036], ["Br", "4c", 0.131, 0.25, 0.948], ["Br", "4c", 0.2774, 0.25, 0.2093], ["Br", "4c", 0.4421, 0.25, 0.8624]], "relaxed_in": "r²SCAN+rVV10", "starting_structure": "a calculated one from the Materials Project"}, "values": {"has_imaginary_modes": false, "highest_frequency_cm-1": 180, "optical_frequencies_at_gamma_cm-1": [31, 34, 37, 41, 43, 43, 47, 48, 49, 49, 50, 51, 52, 52, 57, 61, 62, 64, 65, 70, 72, 72, 72, 74, 76, 85, 87, 89, 94, 100, 103, 105, 106, 107, 108, 108, 115, 115, 116, 117, 117, 117, 118, 120, 120, 121, 123, 124, 126, 131, 134, 134, 134, 136, 137, 137, 139, 140, 140, 146, 156, 157, 158, 158, 160, 169, 169, 171, 171], "highest_longitudinal_frequency_at_gamma_cm-1": 180, "frequencies_at_zone_boundary_cm-1": {"q = (0, 0, 1/2)": [21, 21, 23, 23, 37, 37, 38, 38, 44, 44, 48, 48, 49, 49, 50, 50, 55, 55, 63, 63, 64, 64, 70, 70, 73, 73, 74, 74, 84, 84, 95, 95, 103, 103, 104, 104, 111, 111, 111, 111, 114, 114, 116, 116, 117, 117, 118, 118, 125, 125, 129, 129, 134, 134, 136, 136, 137, 137, 139, 139, 140, 140, 156, 156, 158, 158, 164, 164, 169, 169, 173, 173], "q = (1/2, 0, 0)": [21, 21, 24, 24, 36, 36, 38, 38, 43, 43, 47, 47, 50, 50, 50, 50, 53, 53, 63, 63, 67, 67, 69, 69, 72, 72, 79, 79, 83, 83, 87, 87, 105, 105, 106, 106, 108, 108, 109, 109, 111, 111, 117, 117, 119, 119, 122, 122, 123, 123, 127, 127, 134, 134, 135, 135, 136, 136, 138, 138, 146, 146, 150, 150, 160, 160, 164, 164, 168, 168, 177, 177], "q = (1/2, 0, 1/2)": [28, 28, 29, 29, 30, 30, 31, 31, 48, 48, 48, 48, 49, 49, 50, 50, 59, 59, 60, 60, 68, 68, 68, 68, 73, 73, 76, 76, 79, 79, 87, 87, 107, 107, 107, 107, 108, 108, 109, 109, 113, 113, 117, 117, 118, 118, 120, 120, 128, 128, 131, 131, 131, 131, 134, 134, 136, 136, 136, 136, 148, 148, 149, 149, 160, 160, 162, 162, 171, 171, 174, 174], "q = (1/2, 1/2, 0)": [46, 46, 46, 46, 51, 51, 51, 51, 58, 58, 58, 58, 64, 64, 64, 64, 69, 69, 69, 69, 74, 74, 74, 74, 84, 84, 84, 84, 86, 86, 86, 86, 104, 104, 104, 104, 109, 109, 109, 109, 118, 118, 118, 118, 128, 128, 128, 128, 132, 132, 132, 132, 138, 138, 138, 138, 141, 141, 141, 141, 147, 147, 147, 147, 155, 155, 155, 155, 161, 161, 161, 161], "q = (0, 1/2, 1/2)": [47, 47, 49, 49, 52, 52, 52, 52, 56, 56, 57, 57, 61, 61, 63, 63, 65, 65, 71, 71, 72, 72, 76, 76, 82, 82, 83, 83, 90, 90, 91, 91, 104, 104, 104, 104, 107, 107, 109, 109, 116, 116, 121, 121, 127, 127, 128, 128, 131, 131, 134, 134, 135, 135, 139, 139, 139, 139, 143, 143, 146, 146, 149, 149, 153, 153, 156, 156, 160, 160, 161, 161], "q = (0, 1/2, 0)": [47, 47, 47, 47, 53, 53, 53, 53, 54, 54, 55, 55, 63, 63, 64, 64, 65, 65, 68, 68, 74, 74, 78, 78, 82, 82, 85, 85, 90, 90, 90, 90, 103, 103, 103, 103, 108, 108, 109, 109, 116, 116, 121, 121, 128, 128, 128, 128, 130, 130, 135, 135, 136, 136, 138, 138, 141, 141, 142, 142, 146, 146, 149, 149, 154, 154, 156, 156, 160, 160, 161, 161], "q = (1/2, 1/2, 1/2)": [48, 48, 48, 48, 52, 52, 52, 52, 54, 54, 54, 54, 64, 64, 64, 64, 70, 70, 70, 70, 76, 76, 76, 76, 82, 82, 82, 82, 86, 86, 86, 86, 104, 104, 104, 104, 109, 109, 109, 109, 119, 119, 119, 119, 130, 130, 130, 130, 131, 131, 131, 131, 137, 137, 137, 137, 141, 141, 141, 141, 147, 147, 147, 147, 155, 155, 155, 155, 161, 161, 161, 161]}, "dispersion_cm-1": {"(ζ, 0, 0)": {"ζ = 0": [0, 0, 0, 31, 34, 37, 41, 43, 43, 47, 48, 49, 49, 50, 51, 52, 52, 57, 61, 62, 64, 65, 70, 71, 72, 72, 74, 76, 85, 87, 89, 94, 100, 103, 105, 107, 108, 108, 109, 115, 115, 116, 117, 117, 117, 118, 120, 120, 121, 123, 124, 126, 131, 134, 135, 135, 136, 137, 139, 139, 140, 146, 153, 156, 158, 159, 160, 166, 169, 171, 171, 180], "ζ = 1/4*": [11, 12, 21, 30, 33, 34, 40, 42, 42, 47, 48, 48, 49, 49, 51, 52, 55, 57, 57, 63, 66, 67, 69, 71, 72, 72, 75, 78, 85, 86, 87, 91, 103, 103, 106, 106, 107, 108, 109, 112, 113, 115, 116, 117, 117, 120, 120, 121, 121, 123, 126, 127, 132, 134, 134, 134, 136, 138, 138, 139, 142, 147, 152, 152, 159, 159, 163, 165, 166, 170, 174, 180], "ζ = 1/2": [21, 21, 24, 24, 36, 36, 38, 38, 43, 43, 47, 47, 50, 50, 50, 50, 53, 53, 63, 63, 67, 67, 69, 69, 72, 72, 79, 79, 83, 83, 87, 87, 105, 105, 106, 106, 108, 108, 109, 109, 111, 111, 117, 117, 119, 119, 122, 122, 123, 123, 127, 127, 134, 134, 135, 135, 136, 136, 138, 138, 146, 146, 150, 150, 160, 160, 164, 164, 168, 168, 177, 177]}, "(0, ζ, 0)": {"ζ = 0": [0, 0, 0, 31, 34, 37, 41, 43, 43, 47, 48, 49, 49, 50, 52, 52, 52, 57, 61, 62, 64, 65, 70, 71, 72, 72, 74, 76, 85, 87, 89, 94, 100, 103, 105, 106, 107, 108, 108, 115, 115, 116, 117, 117, 117, 118, 120, 121, 123, 124, 126, 131, 131, 134, 135, 136, 137, 137, 139, 140, 140, 146, 156, 157, 158, 159, 160, 165, 169, 169, 171, 171], "ζ = 1/4*": [31, 36, 39, 39, 42, 44, 49, 50, 50, 55, 55, 56, 58, 60, 61, 61, 64, 65, 67, 68, 69, 71, 72, 73, 73, 78, 78, 80, 84, 84, 91, 97, 100, 101, 105, 106, 107, 109, 112, 113, 115, 116, 121, 122, 124, 124, 125, 126, 127, 128, 128, 130, 132, 133, 133, 137, 138, 140, 140, 142, 142, 143, 147, 154, 155, 158, 159, 161, 161, 163, 165, 166], "ζ = 1/2": [47, 47, 47, 47, 53, 53, 53, 53, 54, 54, 55, 55, 63, 63, 64, 64, 65, 65, 68, 68, 74, 74, 78, 78, 82, 82, 85, 85, 90, 90, 90, 90, 103, 103, 103, 103, 108, 108, 109, 109, 116, 116, 121, 121, 128, 128, 128, 128, 130, 130, 135, 135, 136, 136, 138, 138, 141, 141, 142, 142, 146, 146, 149, 149, 154, 154, 156, 156, 160, 160, 161, 161]}, "(0, 0, ζ)": {"ζ = 0": [0, 0, 0, 31, 34, 37, 41, 43, 43, 47, 48, 49, 49, 50, 51, 52, 52, 57, 61, 62, 64, 65, 70, 72, 72, 72, 74, 76, 85, 87, 89, 94, 100, 103, 105, 106, 107, 108, 110, 115, 115, 116, 117, 117, 117, 118, 120, 120, 123, 123, 126, 131, 134, 135, 135, 136, 137, 137, 139, 140, 140, 140, 155, 156, 157, 159, 160, 169, 169, 171, 171, 173], "ζ = 1/4*": [11, 12, 20, 28, 33, 35, 40, 40, 47, 47, 48, 48, 49, 49, 51, 51, 53, 56, 62, 62, 64, 64, 68, 72, 72, 73, 73, 75, 84, 86, 92, 95, 101, 103, 105, 106, 107, 109, 110, 114, 115, 116, 116, 116, 117, 118, 120, 120, 122, 126, 127, 131, 134, 134, 135, 135, 137, 138, 138, 140, 140, 140, 155, 156, 157, 158, 161, 167, 169, 171, 172, 173], "ζ = 1/2": [21, 21, 23, 23, 37, 37, 38, 38, 44, 44, 48, 48, 49, 49, 50, 50, 55, 55, 63, 63, 64, 64, 70, 70, 73, 73, 74, 74, 84, 84, 95, 95, 103, 103, 104, 104, 111, 111, 111, 111, 114, 114, 116, 116, 117, 117, 118, 118, 125, 125, 129, 129, 134, 134, 136, 136, 137, 137, 139, 139, 140, 140, 156, 156, 158, 158, 164, 164, 169, 169, 173, 173]}}, "density_of_states": {"bin_width_cm-1": 10, "percent_of_modes": [0, 0, 1, 3, 7, 9, 9, 8, 6, 1, 9, 8, 9, 11, 6, 6, 6, 1]}, "mean_frequency_cm-1": 101, "mean_frequency_by_element_cm-1": {"K": 113, "Cu": 95, "Br": 96}, "debye_temperature_of_the_mean_frequency_K": 194, "widest_gap_cm-1": 0, "zero_point_energy_meV_per_atom": 18.8, "vibrational_free_energy_meV_per_atom": {"50 K": 17, "100 K": 10, "200 K": -20, "298 K": -62, "600 K": -234, "1000 K": -522}, "vibrational_entropy_J_per_K_mol_atoms": {"50 K": 8.3, "100 K": 20.3, "200 K": 35.8, "298 K": 45.5, "600 K": 62.7, "1000 K": 75.4}, "isochoric_heat_capacity_J_per_K_mol_atoms": {"50 K": 13.3, "100 K": 20.6, "200 K": 23.7, "298 K": 24.4, "600 K": 24.8, "1000 K": 24.9}, "isochoric_specific_heat_at_298_K_J_per_g_K": 0.384, "mean_on_site_force_constant_N_per_m": {"K": 31, "Cu": 42, "Br": 51}, "rms_displacement_along_one_axis_at_298_K_Å": {"K": 0.157, "Cu": 0.169, "Br": 0.146}, "rms_displacement_along_one_axis_at_0_K_Å": {"K": 0.066, "Cu": 0.061, "Br": 0.053}, "rms_displacement_by_axis_at_298_K_Å": {"K": {"a": 0.157, "b": 0.155, "c": 0.158}, "Cu": {"a": 0.164, "b": 0.174, "c": 0.17}, "Br": {"a": 0.142, "b": 0.151, "c": 0.144}}}, "ground_state": {"method": "r²SCAN+rVV10", "program": "dft", "energy_above_hull_meV_per_atom": 3, "magnetic_order": "none"}, "notes_on_the_results": {"notes": ["The zone's boundary is listed only where a wave doubles the cell. The softest mode there has 64% of its kinetic energy on Br, 19% on K and 16% on Cu, and moves the atoms mostly along b.", "The spectrum has no gap wider than 6 cm⁻¹."]}, "run_times": {"this_property": ["r²SCAN+rVV10 single point (24 atoms, 32 k-points): 37 s on 4 vCPUs (AMD EPYC).", "r²SCAN+rVV10 single point, 98 runs: from 12 s (24 atoms, 32 k-points) to 39 s (48 atoms, 16 k-points) on 16 vCPUs (AMD EPYC), summing to 45 min.", "r²SCAN DFPT permittivity and Born charges with their ground state (24 atoms, 24 k-points, further k-points of its own for the field's response): 48 s on 16 vCPUs (AMD EPYC).", "phonopy, phonon spectrum and thermal properties from given force constants (24 atoms): 4 s on 4 vCPUs (AMD EPYC).", "phonopy, phonon density of states from given force constants (24 atoms): 2 s on 4 vCPUs (AMD EPYC).", "phonopy, phonon dispersion from given force constants (24 atoms): 2 s on 4 vCPUs (AMD EPYC).", "Together these used 12 vCPU-hours."]}}